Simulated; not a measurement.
{"material": "amorphous SiO₂/largely crystalline HfO₂ with an oxide layer of 75% Po and 25% Dy", "family": "dipole layers between amorphous silica and largely crystalline hafnia", "design": {"dopant": "Dy", "codopant": "Po", "share": 75}, "added_cations_1e14_per_cm2": {"Dy": 1.81, "Po": 5.44}, "method": "Learned potentials made this structure. NEP89 quenched the two films, and PET-MAD relaxed them, and then, with every mass set to 25 u, melted the middle of the stack at 5000 K, held it at 3200 K for 4.5 ps, cooled it to 1400 K in 9 ps and then to 100 K, and relaxed it. r²SCAN in our DFT code at 500 eV (PAW, Γ point, dipole correction) then relaxed it for up to 12 steps, towards 0.12 eV/Å. Atoms tagged 0 stayed where the potentials put them, and those tagged 2 moved as one body. The undoped stacks' and crystalline oxides' values were calculated beforehand in our DFT code, with the same PAW files. A threshold shift is the vacuum step of a blank, which is the same stack with a layer of HfO₂, less this stack's. The learned potential is poor for open 4f shells, so it melted Y in place of Dy, and only the DFT relaxation tells the two apart. There Dy is trivalent, with its 4f electrons held in the core, so their levels are left out of the gap.", "check_against_measurements": "This method missed its check: for six elements, differences between mean shifts were 0.32 V off, where 0.25 was allowed and predicting no change gives 0.44. That supports a large change's direction, and not its size. The other quantities are unchecked. Measured with Dy alone, in other stacks: about −0.25 V from a 1 nm cap, of which an unknown share reached the interface (Van Elshocht et al., Journal of Vacuum Science and Technology B 27, 209, 2009). No measured shift was compared for Po.", "limits": "There is no silicon channel, gate metal or fixed charge, and the layer was put at the interface by hand. The potentials have no explicit long-range electrostatics. PET-MAD's energies favour large dipoles more than r²SCAN's do, so it probably exaggerates differences between layers. The slab's free faces can set its gap. The melt's height is fixed by an assumed volume for each oxide, which the added thickness mostly repeats.", "note": "This is one small glass. Its step scatters from glass to glass by 0.6 to 1.2 V, depending on the layer, so only the mean of many is a prediction. A state's shares are as our DFT code divides it among the atoms, and another division would give other shares.", "caution": "Some of these results are doubtful; see the notes after them.", "zero_of_the_shifts": "The blank only adds HfO₂ to HfO₂, which should shift nothing, yet its vacuum step lies 0.26 ± 0.05 V from that of the stack with no layer, for an unknown cause. So the zero of these shifts is unsure by about that much, and those from the blank were mostly more negative than the measured ones.", "threshold_shift_of_all_cells_V": {"mean": -0.756, "standard_error": 0.068, "cells": 127, "mean_from_the_stack_with_no_layer": -0.495}, "r2SCAN": {"vacuum_step_hafnia_less_silica_eV": 0.091, "slab_gap_eV": 2.353, "highest_filled_state_shares": {"O": 0.95, "Si": 0.0, "Hf": 0.05, "Po": 0.0, "Dy": 0.0}, "lowest_empty_state_shares": {"O": 0.49, "Si": 0.05, "Hf": 0.0, "Po": 0.46, "Dy": 0.0}, "threshold_shift_V": -1.357, "largest_force_left_eV_per_angstrom": 0.115, "dopants": {"Dy": {"effective_coordination_number": 5.95, "oxygen_bond_angstrom": 2.295, "share_of_its_oxygens_on_Si": 0.38, "share_of_its_oxygens_on_Hf": 0.46}, "Po": {"effective_coordination_number": 4.16, "oxygen_bond_angstrom": 2.129, "share_of_its_oxygens_on_Si": 0.43, "share_of_its_oxygens_on_Hf": 0.48}}, "Si_O_Si_bridges": 41, "oxygens_on_one_Si": 14, "O_O_bonds": 0}, "structure_from_the_learned_potentials": {"cell_angstrom": [10.5, 10.5, 29.0], "elements": "O O Si O O O O O O Si Si O Si Si Si O O O Si O O O Si O O O Si Si O O Si O O O Si O Si O O Si O O O O O Si O Si O Si Si O O Si Si Si O O O O O Si O O O O Si Si O O O O Hf O O Hf Hf O O Hf O O O Hf O O O O O O O O O Hf O O O Hf Hf O O Hf O Hf O O Hf O Hf O Hf O O O Hf O Hf Hf O O O O O Hf Hf O Hf Hf Hf Hf O O O O O O Hf O O O O Hf O O O Po O Dy Po O O Dy O Po O O O O Po O Po O O Po O O O", "tags": "01111011100000101111101111100001011011100010001001100011011011101101010121122121111122211211222211222111122221212111122222112112111111221122222211111111111111111111111", "positions_angstrom": [[4.499, 5.243, 7.84], [1.827, 2.176, 9.511], [4.775, 4.296, 12.008], [9.412, 6.267, 15.112], [4.25, 7.087, 9.773], [5.368, 9.921, 7.67], [8.479, 5.078, 10.994], [7.615, 7.878, 12.775], [10.048, 7.729, 11.958], [0.792, 3.009, 8.491], [7.914, 2.068, 6.216], [8.447, 5.785, 8.35], [2.76, 0.124, 5.476], [0.438, 2.083, 5.706], [8.558, 8.197, 11.51], [2.792, 8.955, 5.063], [0.948, 5.575, 11.62], [8.622, 9.721, 10.98], [8.921, 10.376, 14.893], [7.988, 7.474, 10.186], [4.191, 8.858, 11.768], [0.823, 3.657, 5.321], [3.429, 8.271, 10.468], [6.126, 1.191, 9.666], [10.189, 10.239, 15.879], [7.972, 1.619, 11.601], [1.641, 1.544, 10.997], [3.788, 9.513, 7.864], [1.086, 4.467, 7.772], [6.609, 2.054, 5.211], [2.963, 7.455, 5.894], [6.286, 5.442, 9.695], [4.731, 3.863, 5.586], [5.732, 3.035, 11.62], [4.711, 5.586, 9.428], [4.02, 1.155, 5.058], [2.18, 3.189, 13.571], [9.359, 0.006, 13.319], [2.259, 8.581, 16.02], [8.201, 5.135, 6.893], [9.337, 1.757, 5.463], [6.716, 5.608, 6.324], [0.11, 0.987, 11.211], [8.079, 3.522, 6.92], [2.84, 0.066, 7.095], [6.01, 0.874, 8.086], [3.629, 3.955, 13.226], [5.057, 2.26, 5.744], [9.622, 5.495, 6.122], [9.16, 0.486, 11.8], [6.355, 1.611, 11.224], [3.342, 8.028, 7.371], [1.396, 0.926, 5.016], [5.08, 5.308, 6.311], [4.057, 10.37, 12.337], [7.795, 5.938, 9.799], [7.493, 1.018, 7.407], [2.822, 0.608, 11.562], [1.651, 3.384, 16.695], [1.676, 6.366, 5.91], [4.023, 4.646, 10.577], [2.631, 7.456, 14.917], [10.107, 3.414, 9.566], [4.261, 6.503, 5.513], [3.388, 9.514, 9.424], [1.946, 7.831, 10.91], [0.707, 5.04, 6.26], [1.047, 7.167, 12.083], [0.707, 1.94, 7.288], [1.688, 2.849, 11.988], [5.08, 1.998, 7.357], [5.468, 3.884, 16.615], [9.041, 4.682, 22.445], [5.512, 10.117, 20.181], [5.599, 1.482, 15.286], [3.79, 2.095, 23.551], [7.29, 2.096, 23.553], [0.31, 9.64, 18.506], [5.539, 6.044, 23.926], [2.058, 8.566, 18.116], [2.055, 10.166, 20.344], [2.019, 7.443, 19.89], [9.006, 10.213, 20.401], [7.061, 2.749, 15.998], [0.286, 8.819, 22.169], [9.042, 3.24, 23.975], [3.789, 8.818, 22.166], [3.899, 7.549, 18.169], [0.271, 4.624, 18.462], [3.794, 6.096, 21.967], [7.424, 10.006, 18.319], [0.874, 3.978, 14.096], [7.284, 8.817, 22.168], [9.034, 9.931, 22.452], [7.288, 6.098, 21.967], [9.035, 0.796, 23.925], [2.508, 1.885, 14.434], [0.347, 6.238, 19.751], [5.537, 9.934, 22.455], [7.294, 3.568, 22.159], [2.039, 3.237, 23.968], [0.248, 0.702, 19.85], [3.824, 2.305, 18.25], [5.486, 3.623, 18.661], [5.554, 7.461, 20.07], [0.29, 6.098, 21.966], [5.542, 4.684, 22.444], [5.538, 0.799, 23.932], [0.286, 7.341, 23.555], [10.382, 1.851, 18.083], [3.788, 7.342, 23.555], [7.238, 2.302, 18.054], [9.034, 8.486, 23.98], [5.538, 4.944, 20.307], [8.976, 3.584, 18.7], [9.092, 7.439, 19.545], [7.269, 6.306, 19.789], [0.288, 2.095, 23.549], [2.038, 6.042, 23.922], [3.792, 3.566, 22.157], [2.038, 0.796, 23.922], [0.286, 0.847, 21.966], [7.026, 7.508, 18.038], [7.334, 0.95, 19.827], [7.284, 7.342, 23.556], [2.03, 4.932, 20.314], [2.185, 3.579, 18.643], [2.038, 9.929, 22.45], [5.475, 8.834, 18.504], [3.798, 6.334, 19.845], [5.588, 2.118, 20.052], [9.054, 5.006, 20.32], [1.906, 2.1, 19.93], [2.543, 5.936, 15.514], [3.796, 0.847, 21.968], [2.038, 8.485, 23.978], [3.729, 0.94, 19.81], [1.685, 7.467, 13.537], [7.285, 0.848, 21.969], [0.29, 3.567, 22.155], [5.535, 8.489, 23.984], [2.042, 4.681, 22.444], [9.038, 6.044, 23.924], [5.54, 3.242, 23.97], [3.664, 10.101, 18.246], [8.917, 8.606, 17.77], [7.314, 4.782, 18.476], [0.523, 5.334, 16.18], [0.121, 2.026, 16.06], [7.061, 4.148, 14.602], [5.514, 0.543, 12.109], [4.791, 5.24, 14.996], [0.633, 7.051, 17.76], [10.137, 4.029, 11.568], [8.361, 1.372, 15.218], [9.186, 3.564, 16.505], [5.255, 9.385, 16.282], [7.912, 9.183, 15.287], [3.882, 0.619, 15.794], [3.767, 4.852, 18.465], [7.974, 5.842, 13.806], [8.971, 2.192, 20.098], [6.576, 6.756, 15.055], [5.995, 8.674, 14.459], [3.862, 10.141, 13.928], [5.564, 5.44, 12.78], [4.209, 7.415, 14.504]]}, "structure_after_r2SCAN": {"cell_angstrom": [10.5, 10.5, 29.0], "elements": "O O Si O O O O O O Si Si O Si Si Si O O O Si O O O Si O O O Si Si O O Si O O O Si O Si O O Si O O O O O Si O Si O Si Si O O Si Si Si O O O O O Si O O O O Si Si O O O O Hf O O Hf Hf O O Hf O O O Hf O O O O O O O O O Hf O O O Hf Hf O O Hf O Hf O O Hf O Hf O Hf O O O Hf O Hf Hf O O O O O Hf Hf O Hf Hf Hf Hf O O O O O O Hf O O O O Hf O O O Po O Dy Po O O Dy O Po O O O O Po O Po O O Po O O O", "tags": "01111011100000101111101111100001011011100010001001100011011011101101010121122121111122211211222211222111122221212111122222112112111111221122222211111111111111111111111", "positions_angstrom": [[4.499, 5.243, 7.84], [1.876, 2.197, 9.437], [4.647, 4.297, 11.95], [9.188, 6.378, 14.957], [4.213, 7.071, 9.793], [5.368, 9.921, 7.67], [8.469, 5.226, 10.992], [7.446, 8.098, 12.591], [9.891, 7.785, 11.724], [0.792, 3.009, 8.491], [7.914, 2.068, 6.216], [8.447, 5.785, 8.35], [2.76, 0.124, 5.476], [0.438, 2.083, 5.706], [8.402, 8.317, 11.328], [2.792, 8.955, 5.063], [0.863, 5.661, 11.518], [8.551, 9.822, 10.742], [8.736, 10.526, 14.666], [7.78, 7.554, 10.045], [4.145, 8.9, 11.731], [0.823, 3.657, 5.321], [3.393, 8.281, 10.447], [6.09, 1.237, 9.65], [9.952, 10.505, 15.725], [7.949, 1.695, 11.519], [1.612, 1.577, 10.904], [3.788, 9.513, 7.864], [1.086, 4.467, 7.772], [6.609, 2.054, 5.211], [2.963, 7.455, 5.894], [6.246, 5.402, 9.695], [4.731, 3.863, 5.586], [5.663, 3.062, 11.625], [4.673, 5.574, 9.422], [4.02, 1.155, 5.058], [2.024, 3.221, 13.464], [9.319, -0.024, 13.123], [2.077, 8.774, 15.869], [8.201, 5.135, 6.893], [9.337, 1.757, 5.463], [6.716, 5.608, 6.324], [0.092, 0.993, 11.077], [8.079, 3.522, 6.92], [2.84, 0.066, 7.095], [6.01, 0.874, 8.086], [3.503, 3.932, 13.164], [5.057, 2.26, 5.744], [9.622, 5.495, 6.122], [9.119, 0.528, 11.631], [6.322, 1.658, 11.202], [3.342, 8.028, 7.371], [1.396, 0.926, 5.016], [5.08, 5.308, 6.311], [4.01, 10.43, 12.266], [7.73, 5.984, 9.765], [7.493, 1.018, 7.407], [2.821, 0.692, 11.465], [1.48, 3.561, 16.361], [1.676, 6.366, 5.91], [3.932, 4.593, 10.495], [2.432, 7.651, 14.765], [10.129, 3.41, 9.576], [4.261, 6.503, 5.513], [3.385, 9.526, 9.409], [1.876, 7.899, 10.815], [0.707, 5.04, 6.26], [0.896, 7.264, 11.938], [0.707, 1.94, 7.288], [1.585, 2.902, 11.864], [5.08, 1.998, 7.357], [5.266, 3.971, 16.315], [8.805, 4.658, 22.142], [5.293, 10.124, 19.908], [5.412, 1.478, 15.262], [3.554, 2.071, 23.248], [7.054, 2.072, 23.25], [0.027, 9.732, 18.208], [5.302, 6.02, 23.623], [1.834, 8.682, 18.051], [1.84, 10.111, 19.95], [1.784, 7.445, 19.703], [8.78, 10.213, 20.079], [6.88, 2.818, 15.724], [0.05, 8.794, 21.866], [8.806, 3.216, 23.672], [3.553, 8.794, 21.863], [3.64, 7.583, 17.949], [0.035, 4.707, 18.161], [3.557, 6.072, 21.664], [7.188, 10.043, 18.041], [0.697, 4.08, 13.853], [7.048, 8.792, 21.865], [8.798, 9.906, 22.149], [7.051, 6.074, 21.664], [8.799, 0.772, 23.622], [2.193, 1.906, 14.34], [0.108, 6.261, 19.507], [5.301, 9.91, 22.152], [7.058, 3.543, 21.856], [1.802, 3.213, 23.666], [0.017, 0.762, 19.563], [3.56, 2.282, 17.882], [5.236, 3.649, 18.341], [5.316, 7.446, 19.826], [0.054, 6.074, 21.663], [5.306, 4.66, 22.141], [5.302, 0.775, 23.629], [0.05, 7.317, 23.252], [10.467, 2.023, 17.824], [3.552, 7.318, 23.252], [7.043, 2.334, 17.762], [8.797, 8.462, 23.677], [5.293, 4.936, 19.988], [8.746, 3.631, 18.412], [8.861, 7.462, 19.306], [7.029, 6.307, 19.515], [0.052, 2.07, 23.246], [1.801, 6.018, 23.619], [3.556, 3.542, 21.854], [1.802, 0.771, 23.619], [0.049, 0.823, 21.663], [6.811, 7.524, 17.791], [7.105, 0.958, 19.537], [7.048, 7.318, 23.253], [1.78, 4.917, 20.008], [1.892, 3.555, 18.373], [1.801, 9.905, 22.147], [5.27, 8.812, 18.275], [3.557, 6.306, 19.568], [5.335, 2.13, 19.717], [8.82, 5.004, 20.016], [1.754, 2.109, 19.74], [2.345, 6.112, 15.324], [3.559, 0.823, 21.665], [1.801, 8.461, 23.675], [3.527, 0.979, 19.541], [1.449, 7.644, 13.406], [7.049, 0.824, 21.666], [0.054, 3.543, 21.852], [5.299, 8.464, 23.681], [1.805, 4.657, 22.141], [8.802, 6.02, 23.621], [5.304, 3.218, 23.667], [3.484, 10.156, 17.966], [8.708, 8.663, 17.582], [7.078, 4.804, 18.18], [0.343, 5.504, 16.001], [-0.024, 2.196, 15.762], [6.946, 4.246, 14.345], [5.505, 0.553, 12.064], [4.537, 5.414, 14.841], [0.418, 7.173, 17.553], [10.106, 4.105, 11.543], [8.116, 1.521, 14.738], [8.966, 3.608, 16.261], [5.063, 9.42, 16.133], [7.734, 9.338, 15.096], [3.7, 0.625, 15.79], [3.495, 4.83, 18.17], [7.736, 6.001, 13.671], [8.785, 2.176, 19.746], [6.35, 6.891, 14.912], [5.804, 8.808, 14.302], [3.759, 10.259, 13.831], [5.322, 5.541, 12.662], [3.995, 7.587, 14.306]]}, "notes_on_the_results": {"known_limit": "Where our DFT code holds a lanthanide's 4f shell in the core, it uses pslibrary's PAW files with an added f projector. That projector was set by agreement with VASP, so a repeat in VASP isn't wholly independent. "}, "run_times": ["melt and quench of 2 cells with the learned potential PET-MAD, 64 runs (167 atoms): 2,096 to 4,806 s each on 4 vCPUs (AMD EPYC, Intel Xeon).", "r²SCAN relaxation in our DFT code, 128 runs (167 atoms): 538 to 2,374 s each on 16 vCPUs (AMD EPYC, Intel Xeon).", "HSE06 single point in our DFT code, 4 runs (167 atoms): 766 to 1,958 s each on 16 vCPUs (AMD EPYC, Intel Xeon)."]}